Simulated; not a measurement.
{"formula": "U2NiSb4", "space_group": "P-4m2", "property": "band gap", "method": {"name": "HSE06, without phonons or spin–orbit coupling", "program": "dft", "known_error": "In our tests HSE06 closed several narrow gaps, of up to 0.3 eV, and an optical one of 0.75 eV. A zero can also be false where the real crystal has a lower symmetry."}, "notes": ["The run keeps the crystal's symmetry, so it could miss a gap that needs orbitals or charges to order.", "The remaining notes are on the crystal's structure and ground state.", "A partly filled 5f shell has several states in r²SCAN, and a calculation can end in one that is up to 0.1 eV per atom above the lowest, with another gap and another ranking of the magnetic orders. In our tests, r²SCAN's volumes for metals with moments on uranium ran from 4% too small to 7% too large.", "DFT can miss strong correlation in the 5f bands of uranium, so the real states at the Fermi level may be quite different.", "r²SCAN+rVV10 can give a metal moments that are too large, or that the real one lacks, and can choose the wrong order."], "caution": "The crystal's structure or ground state is in some doubt; see the notes after the results.", "values": {"band_gap_eV": 0.0}, "structure": {"cell": {"a": 4.322, "c": 9.233}, "sites": [["U", "2g", 0, 0.5, 0.232], ["Ni", "1a", 0, 0, 0], ["Sb", "1c", 0.5, 0.5, 0.5], ["Sb", "1d", 0, 0, 0.5], ["Sb", "2g", 0, 0.5, 0.8615]], "relaxed_in": "r²SCAN+rVV10", "starting_structure": "a calculated one from the Materials Project"}, "ground_state": {"method": "r²SCAN+rVV10", "program": "dft", "energy_above_hull_meV_per_atom": 0, "band_gap_eV": 0.0, "band_gap_with_spin_orbit_eV": 0.0, "magnetic_order": "antiferromagnetic"}, "notes_on_the_results": {"notes": ["The remaining notes are on the crystal's structure and ground state.", "The ground state's moments on uranium are the spins alone, without the orbital moments that spin–orbit coupling brings. The real moments on uranium, and their order, may be quite different, and in many such metals they vanish."]}, "run_times": {"this_property": ["HSE06 single point with band energies (28 atoms, 8 k-points, bands at 8 k-points, spin-polarised): 30 min on 32 vCPUs (Intel Xeon).", "PBEsol+U single point, 2 runs (28 atoms, 4 k-points, spin-polarised): 3.0 to 6.1 min each on 4 vCPUs (Intel Xeon).", "PBEsol+U single point (28 atoms, 4 k-points, spin-polarised): 22 min on 16 vCPUs (Intel Xeon).", "PBEsol+U search for the lowest filling of the orbitals (28 atoms, 4 k-points, spin-polarised, light settings): 7.7 min on 16 vCPUs (Intel Xeon).", "PBEsol+U single point, with its SCF unconverged (28 atoms, 4 k-points, spin-polarised): 15 min on 16 vCPUs (Intel Xeon).", "HSE06 single point with band energies, with its SCF unconverged, 6 runs (28 atoms, 8 k-points, bands at 8 k-points, spin-polarised): 5.3 to 15 min each on 32 vCPUs (Intel Xeon), summing to 60 min.", "Together these used 60 vCPU-hours."]}}